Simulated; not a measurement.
{"material": "amorphous SiO₂/largely crystalline HfO₂ with an oxide layer of Tl, at 3.6×10¹⁴ cations/cm²", "family": "thinner and thicker dipole layers between amorphous silica and largely crystalline hafnia", "design": {"dopant": "Tl", "codopant": null, "share": 50, "cations": 4}, "added_cations_1e14_per_cm2": {"Tl": 3.63}, "method": "Learned potentials made this structure. NEP89 quenched the two films, and PET-MAD relaxed them, and then, with every mass set to 25 u, melted the middle of the stack at 5000 K, held it at 3200 K for 4.5 ps, cooled it to 1400 K in 9 ps and then to 100 K, and relaxed it. r²SCAN at 500 eV (PAW, Γ point, dipole correction) then relaxed it for up to 12 steps, towards 0.12 eV/Å. Atoms tagged 0 stayed where the potentials put them, and those tagged 2 moved as one body. The undoped stacks' and crystalline oxides' values were calculated beforehand in the DFT code, with the same PAW files. A threshold shift is the vacuum step of a blank, which is the same stack with a layer of HfO₂, less this stack's. The blank's layer has as many cations as this one. What HSE06 adds to the blank is taken from a blank with eight. No cell was tested for whether bonds still join the silica to the hafnia.", "check_against_measurements": "At this dose the method failed its check. With La, Al and Y, mean shifts from the blank were 0.165 V off, where predicting no shift gives 0.166, though the three came out in the measured order. From the stack with no layer, which wasn't the check's zero, they were 0.05 V off. The measured values were interpolated or scaled from other doses, and the other elements and quantities are unchecked at this one. No measured shift was compared for Tl.", "limits": "There is no silicon channel, gate metal or fixed charge, and the layer was put at the interface by hand. The potentials have no explicit long-range electrostatics. PET-MAD's energies favour large dipoles more than r²SCAN's do, so it probably exaggerates differences between layers. The slab's free faces can set its gap. The melt's height is fixed by an assumed volume for each oxide, which the added thickness mostly repeats.", "note": "This is one small glass. Its step scatters from glass to glass by 0.6 to 1.2 V, depending on the layer, so only the mean of many is a prediction. A state's shares are as the DFT code divides it among the atoms, and another division would give other shares.", "zero_of_the_shifts": "The blank only adds HfO₂ to HfO₂, which should shift nothing, yet its vacuum step lies 0.21 ± 0.05 V from that of the stack with no layer, for an unknown cause. So the zero of these shifts is unsure by about that much, and those from the blank were mostly more negative than the measured ones.", "threshold_shift_of_all_cells_V": {"mean": -0.675, "standard_error": 0.078, "cells": 127, "mean_from_the_stack_with_no_layer": -0.463}, "r2SCAN": {"vacuum_step_hafnia_less_silica_eV": -0.624, "slab_gap_eV": 3.934, "highest_filled_state_shares": {"Si": 0.04, "O": 0.7, "Hf": 0.0, "Tl": 0.26}, "lowest_empty_state_shares": {"Si": 0.04, "O": 0.36, "Hf": 0.02, "Tl": 0.58}, "threshold_shift_V": -0.777, "largest_force_left_eV_per_angstrom": 0.068, "dopants": {"Tl": {"effective_coordination_number": 4.06, "oxygen_bond_angstrom": 2.669, "share_of_its_oxygens_on_Si": 0.88, "share_of_its_oxygens_on_Hf": 0.31}}, "Si_O_Si_bridges": 44, "oxygens_on_one_Si": 8, "O_O_bonds": 0}, "structure_from_the_learned_potentials": {"cell_angstrom": [10.5, 10.5, 28.0], "elements": "Si O O Si Si Si Si O O Si Si O Si O O O O O O Si O O Si O O O O Si O Si O Si O O O O O O Si O O O Si O Si O Si Si O Si O Si Si O O Si O O O O O O O Si O Si O O O O O O O O O Hf Hf Hf O O O Hf O Hf O Hf O Hf Hf Hf O O O Hf O O Hf Hf O O Hf Hf O O O Hf O O Hf O O Hf O O O O O Hf Hf O O Hf O O Hf O O Hf Hf O O O O O O O O O O O Hf O O O O Tl O Tl Tl Tl", "tags": "000110000011010101110110011001011111011101001111100011011110010010101010121212222212222122112112112121211122111211212122112212222111211211211122111111", "positions_angstrom": [[0.76, 0.581, 6.025], [4.452, 4.374, 8.191], [8.65, 3.185, 6.914], [1.481, 3.704, 14.502], [9.938, 5.127, 10.465], [4.683, 7.5, 6.724], [5.706, 1.906, 6.118], [0.191, 9.733, 6.732], [2.17, 0.05, 5.372], [8.631, 1.666, 6.325], [6.119, 7.036, 10.742], [4.555, 6.935, 10.403], [9.533, 9.768, 7.874], [0.156, 4.164, 13.569], [4.379, 6.017, 6.112], [0.761, 4.393, 11.024], [1.183, 1.844, 6.95], [9.808, 1.0, 11.499], [8.745, 4.86, 11.508], [6.13, 1.96, 13.032], [5.341, 3.475, 5.853], [5.779, 10.238, 9.565], [7.491, 4.928, 12.538], [3.704, 10.429, 7.628], [3.813, 7.754, 8.08], [2.408, 7.058, 16.954], [10.258, 6.701, 10.236], [9.352, 4.511, 7.518], [2.787, 3.875, 6.214], [1.207, 4.876, 12.491], [4.206, 8.718, 5.734], [7.145, 6.365, 15.172], [10.329, 9.968, 9.266], [7.921, 5.828, 13.822], [7.048, 3.344, 12.76], [6.643, 0.655, 12.088], [7.197, 1.58, 5.575], [6.242, 8.481, 11.498], [3.222, 4.32, 9.279], [6.368, 5.793, 11.744], [8.646, 0.603, 7.567], [3.652, 3.815, 10.726], [1.56, 3.396, 7.162], [2.054, 3.38, 8.707], [3.267, 7.2, 9.495], [2.502, 4.186, 13.217], [0.826, 7.562, 11.143], [3.544, 2.241, 11.227], [2.141, 8.055, 10.299], [7.62, 7.162, 7.873], [9.89, 1.242, 5.332], [4.726, 0.668, 8.658], [6.652, 9.956, 10.942], [2.223, 1.634, 11.811], [8.622, 8.436, 7.87], [9.77, 10.083, 10.806], [7.077, 6.896, 9.408], [3.98, 1.464, 9.831], [1.724, 4.988, 15.432], [9.582, 4.357, 9.114], [0.354, 4.46, 6.883], [0.059, 8.896, 11.652], [4.675, 0.869, 5.398], [4.265, 4.461, 6.567], [8.188, 9.734, 10.516], [3.661, 10.243, 6.002], [2.54, 5.785, 9.275], [8.454, 5.859, 7.289], [1.258, 6.531, 12.368], [5.608, 1.663, 7.734], [4.67, 2.191, 12.427], [6.298, 7.531, 6.986], [2.52, 5.202, 18.776], [6.641, 1.585, 22.666], [10.219, 10.237, 16.984], [5.203, 1.584, 21.14], [5.98, 1.603, 16.663], [10.458, 5.079, 21.136], [6.315, 10.333, 20.853], [9.086, 5.078, 22.604], [3.789, 6.839, 20.661], [10.453, 1.584, 21.137], [5.911, 5.307, 15.319], [5.2, 8.585, 21.146], [3.787, 10.337, 20.658], [7.788, 10.332, 22.238], [9.047, 3.324, 20.653], [3.682, 6.908, 18.558], [7.791, 6.832, 22.238], [7.791, 3.329, 22.236], [2.164, 3.297, 17.235], [2.182, 10.34, 16.941], [3.829, 8.589, 22.618], [1.138, 5.166, 17.319], [7.758, 8.4, 18.32], [9.041, 6.834, 20.654], [3.595, 10.392, 18.508], [8.922, 10.196, 18.464], [1.389, 8.584, 22.665], [10.236, 5.088, 18.999], [2.538, 6.834, 22.243], [8.948, 3.452, 18.504], [6.324, 3.332, 20.845], [9.919, 1.568, 18.87], [6.753, 7.944, 15.311], [3.596, 3.286, 18.58], [1.074, 3.332, 20.845], [6.646, 5.08, 22.666], [1.034, 1.628, 17.213], [4.945, 1.555, 18.888], [4.866, 10.316, 16.792], [2.54, 3.332, 22.239], [4.849, 3.306, 16.936], [2.453, 8.645, 18.916], [1.067, 6.834, 20.852], [4.992, 8.741, 18.958], [1.065, 10.335, 20.852], [8.894, 6.717, 18.432], [2.536, 10.335, 22.242], [9.081, 8.584, 22.608], [5.273, 6.868, 17.308], [6.159, 8.742, 17.125], [3.831, 1.584, 22.614], [3.796, 3.33, 20.657], [6.208, 4.874, 17.348], [6.316, 6.835, 20.854], [1.394, 5.081, 22.665], [10.452, 8.584, 21.138], [5.207, 5.081, 21.141], [10.402, 6.895, 17.097], [7.923, 6.034, 16.59], [10.207, 8.582, 19.017], [9.037, 10.334, 20.651], [4.966, 4.977, 19.006], [10.235, 3.435, 17.011], [6.641, 8.583, 22.668], [2.325, 1.508, 18.84], [7.34, 0.195, 17.323], [1.388, 1.587, 22.667], [7.69, 5.094, 18.829], [1.1, 8.614, 17.45], [7.358, 2.995, 17.332], [3.835, 5.083, 22.61], [9.081, 1.579, 22.611], [6.17, 1.638, 14.621], [2.499, 0.17, 13.549], [1.382, 2.186, 15.048], [8.13, 2.238, 10.087], [9.465, 1.541, 13.845], [3.712, 6.58, 14.575]]}, "structure_after_r2SCAN": {"cell_angstrom": [10.5, 10.5, 28.0], "elements": "Si O O Si Si Si Si O O Si Si O Si O O O O O O Si O O Si O O O O Si O Si O Si O O O O O O Si O O O Si O Si O Si Si O Si O Si Si O O Si O O O O O O O Si O Si O O O O O O O O O Hf Hf Hf O O O Hf O Hf O Hf O Hf Hf Hf O O O Hf O O Hf Hf O O Hf Hf O O O Hf O O Hf O O Hf O O O O O Hf Hf O O Hf O O Hf O O Hf Hf O O O O O O O O O O O Hf O O O O Tl O Tl Tl Tl", "tags": "000110000011010101110110011001011111011101001111100011011110010010101010121212222212222122112112112121211122111211212122112212222111211211211122111111", "positions_angstrom": [[0.76, 0.581, 6.025], [4.452, 4.374, 8.191], [8.65, 3.185, 6.914], [1.682, 3.721, 14.414], [9.972, 5.137, 10.444], [4.683, 7.5, 6.724], [5.706, 1.906, 6.118], [0.191, 9.733, 6.732], [2.17, 0.05, 5.372], [8.631, 1.666, 6.325], [6.124, 7.049, 10.735], [4.558, 6.932, 10.406], [9.533, 9.768, 7.874], [0.288, 4.198, 13.585], [4.379, 6.017, 6.112], [0.793, 4.41, 11.002], [1.183, 1.844, 6.95], [9.802, 1.008, 11.495], [8.769, 4.819, 11.445], [6.172, 1.983, 12.991], [5.341, 3.475, 5.853], [5.788, 10.219, 9.528], [7.544, 4.948, 12.493], [3.704, 10.429, 7.628], [3.813, 7.754, 8.08], [2.724, 7.1, 16.798], [10.277, 6.712, 10.21], [9.352, 4.511, 7.518], [2.787, 3.875, 6.214], [1.27, 4.907, 12.452], [4.206, 8.718, 5.734], [7.408, 6.453, 15.051], [10.334, 9.979, 9.259], [8.125, 5.888, 13.683], [7.076, 3.376, 12.71], [6.654, 0.686, 12.019], [7.197, 1.58, 5.575], [6.241, 8.496, 11.482], [3.224, 4.32, 9.273], [6.398, 5.815, 11.739], [8.646, 0.603, 7.567], [3.702, 3.814, 10.699], [1.56, 3.396, 7.162], [2.054, 3.38, 8.707], [3.274, 7.201, 9.494], [2.607, 4.2, 13.069], [0.837, 7.583, 11.118], [3.575, 2.255, 11.232], [2.149, 8.078, 10.272], [7.62, 7.162, 7.873], [9.89, 1.242, 5.332], [4.726, 0.668, 8.658], [6.66, 9.961, 10.91], [2.231, 1.662, 11.778], [8.622, 8.436, 7.87], [9.768, 10.096, 10.795], [7.078, 6.899, 9.403], [4.008, 1.458, 9.844], [2.032, 5.005, 15.307], [9.582, 4.357, 9.114], [0.354, 4.46, 6.883], [0.06, 8.907, 11.634], [4.675, 0.869, 5.398], [4.265, 4.461, 6.567], [8.195, 9.729, 10.493], [3.661, 10.243, 6.002], [2.545, 5.787, 9.275], [8.454, 5.859, 7.289], [1.289, 6.559, 12.335], [5.608, 1.663, 7.734], [4.69, 2.201, 12.438], [6.298, 7.531, 6.986], [2.841, 5.263, 18.631], [6.976, 1.646, 22.51], [10.506, 10.283, 16.812], [5.538, 1.645, 20.984], [6.237, 1.655, 16.622], [10.794, 5.14, 20.98], [6.651, 10.394, 20.697], [9.421, 5.139, 22.448], [4.125, 6.9, 20.504], [10.788, 1.645, 20.981], [6.172, 5.393, 15.197], [5.536, 8.646, 20.989], [4.123, 10.398, 20.501], [8.124, 10.394, 22.082], [9.383, 3.385, 20.496], [4.004, 6.965, 18.405], [8.126, 6.893, 22.082], [8.127, 3.39, 22.08], [2.436, 3.35, 17.124], [2.482, 10.405, 16.801], [4.165, 8.65, 22.462], [1.446, 5.233, 17.188], [8.092, 8.458, 18.163], [9.377, 6.895, 20.497], [3.896, 10.434, 18.364], [9.244, 10.245, 18.313], [1.724, 8.645, 22.509], [10.556, 5.147, 18.843], [2.874, 6.895, 22.086], [9.255, 3.514, 18.348], [6.66, 3.393, 20.688], [10.254, 1.626, 18.704], [7.048, 8.035, 15.176], [3.893, 3.358, 18.435], [1.41, 3.393, 20.689], [6.982, 5.141, 22.509], [1.331, 1.673, 17.099], [5.282, 1.613, 18.709], [5.155, 10.353, 16.666], [2.876, 3.393, 22.083], [5.13, 3.388, 16.798], [2.768, 8.694, 18.75], [1.403, 6.895, 20.696], [5.317, 8.802, 18.816], [1.401, 10.396, 20.695], [9.211, 6.774, 18.278], [2.872, 10.396, 22.086], [9.417, 8.645, 22.452], [5.598, 6.934, 17.182], [6.477, 8.815, 16.997], [4.167, 1.645, 22.458], [4.132, 3.391, 20.5], [6.514, 4.928, 17.211], [6.652, 6.896, 20.698], [1.73, 5.142, 22.509], [10.788, 8.646, 20.982], [5.543, 5.142, 20.985], [10.706, 6.952, 16.935], [8.224, 6.098, 16.433], [10.542, 8.647, 18.855], [9.373, 10.396, 20.495], [5.286, 5.042, 18.859], [10.513, 3.517, 16.846], [6.977, 8.644, 22.512], [2.657, 1.559, 18.704], [7.633, 0.255, 17.224], [1.724, 1.648, 22.51], [8.008, 5.159, 18.674], [1.415, 8.665, 17.282], [7.648, 3.051, 17.206], [4.17, 5.144, 22.454], [9.417, 1.64, 22.454], [6.325, 1.654, 14.56], [2.288, 0.08, 13.398], [1.607, 2.202, 14.949], [8.116, 2.26, 10.066], [9.523, 1.691, 13.848], [3.959, 6.562, 14.397]]}, "run_times": ["melt and quench of 2 cells with the learned potential PET-MAD, 64 runs (150 atoms): 1,851 to 4,333 s each on 4 vCPUs (AMD EPYC, Intel Xeon).", "r²SCAN relaxation, 127 runs (150 atoms): 107 to 1,980 s each on 16 vCPUs (AMD EPYC, Intel Xeon).", "HSE06 single point, 4 runs (150 atoms): 478 to 861 s each on 16 vCPUs (AMD EPYC, Intel Xeon)."]}